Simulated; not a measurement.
{"formula": "SrAg2GeF8", "space_group": "P2/m", "property": "surface energy and band edges", "of": {"face": "(1 1 0)", "termination": "half a plane of Sr, with F at 0.55 Å beneath it as cut"}, "method": {"name": "r²SCAN on a slab", "program": "dft"}, "notes": ["The cut leaves half of one plane on each side, and a face that ends in a whole plane can have very different values.", "The cut breaks 8.5 Ag–F (2.48 to 2.57 Å) and 8.5 Sr–F (2.44 to 2.69 Å) bonds per nm², for the two new faces together.", "The slab is bare and stoichiometric. A learned potential (PET-OMat) chose its cut and starting positions, from which r²SCAN relaxed it, with its middle held.", "The remaining notes are on the crystal's structure and ground state.", "r²SCAN puts Cu's and Ag's filled d levels too high, so such a compound's gap is typically 1 to 2 eV too narrow, and can close."], "caution": "Some of these results are doubtful; see the notes after them.", "structure": {"cell": {"a": 4.37, "b": 7.218, "c": 5.602, "beta": 96.47}, "sites": [["Ag", "2i", 0, 0.2575, 0], ["Sr", "1g", 0.5, 0, 0.5], ["Ge", "1h", 0.5, 0.5, 0.5], ["F", "2m", -0.0013, 0, 0.2587], ["F", "2n", 0.1477, 0.5, 0.3045], ["F", "4o", 0.3754, 0.3146, 0.6866]], "relaxed_in": "r²SCAN", "starting_structure": "a calculated one from the Alexandria database", "slab": {"atoms": 120, "thickness_A": 18.6, "surface_cell": {"a": 8.44, "b": 11.2, "gamma": 93.3}}}, "values": {"surface_energy_J_per_m2": null, "ionisation_energy_eV": null, "electron_affinity_eV": null}, "ground_state": {"method": "r²SCAN", "program": "dft", "energy_above_hull_meV_per_atom": 69, "magnetic_order": "none"}, "notes_on_the_results": {"notes": ["More than 3.5 Å below the face, neighbouring atoms move 0.7 Å against each other as the slab relaxes, so it may no longer be a piece of this crystal. So its figures are unreliable, and none is given as a value."], "on_the_method": {"known_error": "None applies, since it gives no value."}}, "run_times": {"this_property": ["The learned potential PET-OMat, first guess at the structure, which DFT may not use (12 atoms): 17 s on 4 vCPUs (Intel Xeon).", "The learned potential PET-OMat, screening and relaxations of candidate slabs, 4 runs (at most 128 atoms): from 2.1 min (1 face) to 9.3 min (14 faces) on 16 vCPUs, summing to 18 min.", "r²SCAN relaxation in a fixed cell, 8 runs (cell with vacuum): from 21 s (24 atoms, 12 k-points, 9 steps) to 3.1 min (120 atoms, 4 k-points, 14 steps) on 16 vCPUs (AMD EPYC), summing to 7.8 min.", "r²SCAN single point, 8 runs (cell with vacuum): from 12 s (48 atoms, 9 k-points) to 58 s (120 atoms, 6 k-points) on 16 vCPUs, summing to 3.3 min.", "r²SCAN single point, 8 runs: from 8 s (12 atoms, 72 k-points) to 35 s (24 atoms, 15 k-points, cell with vacuum) on 4 vCPUs (AMD EPYC), summing to 2.6 min.", "r²SCAN single point with band energies, 4 runs (cell with vacuum): from 36 s (36 atoms, 15 k-points, bands at 26 k-points) to 2.8 min (120 atoms, 6 k-points, bands at 17 k-points) on 16 vCPUs (AMD EPYC), summing to 5.1 min.", "r²SCAN single point with band energies, 2 runs (12 atoms, bands at 1 k-point): 10 s (48 k-points) and 10 s (40 k-points) on 4 vCPUs (AMD EPYC).", "HSE06 single point, 4 runs: from 10 s (12 atoms, 48 k-points) to 63 s (48 atoms, 4 k-points, cell with vacuum) on 16 vCPUs (AMD EPYC), summing to 2.5 min.", "Together these used 9.9 vCPU-hours.", "These runs were for 4 cuts of its faces together."]}}